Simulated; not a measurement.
{"property": "adsorption energy", "adsorbate": "Ta(NMe2)5", "adsorbate_name": "pentakis(dimethylamido)tantalum", "adsorbate_formula": "C10H30N5Ta", "surface": "bare bixbyite Y₂O₃(111)", "series": ["Adsorption of compounds of Ta on bare bixbyite Y₂O₃(111), changing the ligands", "Adsorption of Ta(NMe2)5 on bare oxides, changing the oxide", "Adsorption of Ta(NMe2)5 on bixbyite Y₂O₃(111), changing how the surface is ended"], "definition": "The energy of the slab with one adsorbate, less those of the relaxed clean slab and the free adsorbate, so that a negative one means binding. It has no zero-point, thermal or spin–orbit term.", "method": "Plane-wave PAW DFT, with a dipole correction and Gaussian smearing of 0.01 eV, extrapolated to none. r²SCAN+rVV10 relaxed the slabs at a cutoff of 570 eV with the Γ point. rev-vdW-DF2, RPBE-D3, HSE06-D3 and ωB97M-V are self-consistent single points on those structures, at 510 eV (570 for ωB97M-V). D3 is the dftd3 library's, with zero damping for RPBE and Becke–Johnson damping for HSE06. The free adsorbate is in a box, at Γ, relaxed from a conformer that the learned potential OrbMol chose. The DFT code's cutoffs are the middle of a smooth edge, and its single points have its search for lower electronic states. The slab's runs have no spin, and that with the adsorbate was tested for a magnetic state.", "slab": "The slab was cut from the bulk crystal, with 3 trilayers, of which the lowest is held. Its back is bare and relaxed. Its cell has 72 O and 48 Y, and one adsorbate on one side, which is 0.52 per nm².", "search": "The learned potential PET-MAD with D3 and another learned potential proposed poses from 240 starts and 48 further moves. DFT took a few steps in 10 trials, and went on to relax 2. The search was for the whole molecule, and didn't look for its reactions, whose products may lie much lower. Starts were put in contact, so a barrier may lie between the gas and a structure here.", "known_errors": "Against 25 measured energies of small molecules on bare MgO, TiO₂ and ZnO, r²SCAN+rVV10 passed our check. It missed them by 0.12 eV on average (20% of their mean), always binding too strongly, and changes between like cases by 0.08 eV (23%). The other methods' errors in the energies were 9% in rev-vdW-DF2, 17% in RPBE-D3, 24% in HSE06-D3 and 19% in ωB97M-V. None of those adsorbates had Ta, so this case counts as unchecked. In 76 adsorptions of molecules on silicon and, less often, its oxide and nitride, mostly weak ones, the mean differences from our values corrected to CCSD(T) were 8% (0.05 eV) for r²SCAN+rVV10, 10% for rev-vdW-DF2, 12% for ωB97M-V, 15% for RPBE-D3 and 17% for HSE06-D3. In 70 random cases, two searches that were at least as thorough as this one differed by over 0.05 eV in five (by up to 1.2 eV, or about 50%), and in a sixth only one of them found a minimum with the molecule whole. So a lower structure is missed in a few per cent or more. In 25 cases, 1.3 to 2 times the area moved the energy by 0.02 eV on average (1%), and 0.19 at most. In 27 cases on nine crystalline faces, a slab half as thick again moved it by 0.01 eV on average (1%) and 0.08 at most, but on rutile TiO₂(110) the thickness moved it by up to 0.3 eV (12%).", "adsorption_energy_eV": {"r²SCAN+rVV10": -2.32, "rev-vdW-DF2": -1.79, "RPBE-D3": -1.85, "HSE06-D3": -2.66, "ωB97M-V": -2.55}, "agreement": "The 5 functionals agree on the sign. They span 0.87 eV, or 38% of r²SCAN+rVV10's value.", "log10_of_the_desorption_rate_per_s": {"about": "Only an estimate, which takes the binding energy for the barrier. Its prefactor of 1e16 per second is assumed, and could be off by two or three powers of ten. Each 0.1 eV of error in the energy is about another, and r²SCAN+rVV10 mostly binds too strongly, so the true rate is probably higher, and may lie outside the range. A reaction may come first.", "150 °C": {"r²SCAN+rVV10": -12, "range_over_the_functionals": [-16, -5]}, "300 °C": {"r²SCAN+rVV10": -4, "range_over_the_functionals": [-7, 0]}}, "in_r²SCAN+rVV10": {"geometry": {"about": "A bond here is a distance within 0.4 Å of the sum of two covalent radii, or 0.3 Å with H.", "binding": "Its Ta is bonded to 1 O of the surface; 2 of its N are each bonded to 1 Y of the surface; 1 of its C is bonded to 1 Y of the surface.", "bonds_to_the_surface": {"adsorbate Ta (which had bonds to 5 N) to surface O (which had bonds to 3 Y)": {"ang": [2.01], "bond_index_ICOBI": [0.8]}, "adsorbate N (which had bonds to 2 C and 1 Ta) to surface Y (which had bonds to 5 O)": {"ang": [2.47, 2.53], "bond_index_ICOBI": [0.35, 0.26]}, "adsorbate C (which had bonds to 3 H and 1 N) to surface Y (which had bonds to 5 O)": {"ang": [2.95], "bond_index_ICOBI": [0.04]}}, "height_of_its_lowest_C_over_the_outermost_O_ang": 1.3, "its_most_changed_bonds_free_and_adsorbed_ang": {"Ta–N": [[2.027, 2.375], [2.042, 2.272], [1.985, 2.059], [2.042, 2.037]], "C–H": [[1.1, 1.085], [1.102, 1.117], [1.1, 1.112], [1.091, 1.101]], "C–N": [[1.444, 1.458], [1.445, 1.459], [1.448, 1.459], [1.453, 1.46]]}, "largest_move_in_the_slab_but_for_H_ang": {"O": 0.52}, "shortest_distance_to_its_periodic_images_ang": 7.42}, "parts_of_the_energy_eV": {"straining_the_slab": 1.11, "straining_the_adsorbate": 3.11, "joining_the_two_in_those_shapes": -6.54}, "rVV10's_term_within_the_whole_eV": -1.07, "bader_charges_e": {"net_on_the_adsorbate's_atoms": -0.23, "at_its_closest_bonds_before_and_after": {"adsorbate Ta (which had bonds to 5 N)": [2.64, 2.76], "surface O (which had bonds to 3 Y)": [-1.46, -1.4], "adsorbate N (which had bonds to 2 C and 1 Ta)": [-1.22, -1.24], "adsorbate C (which had bonds to 3 H and 1 N)": [0.4, 0.33]}}, "dipole_of_the_free_adsorbate_debye": 0.68, "shift_of_the_vacuum_level_on_adsorption_eV": -0.16, "other_relaxed_structures": [{"binding": "1 of its N is bonded to 1 Y of the surface; 1 of its H is bonded to 1 Y of the surface; 2 of its C are each bonded to 1 Y of the surface.", "closest_bonds": ["adsorbate N (which had bonds to 2 C and 1 Ta) to surface Y (which had bonds to 5 O), 2.84 Å", "adsorbate H (which had bonds to 1 C) to surface Y (which had bonds to 5 O), 2.47 Å"], "energy_from_the_same_zero_eV": -1.6}], "structure": {"about": "In Å, from the slab's nearest atom, with z along the outward normal.", "cell_ang": [[14.966, 0.0, 0.0], [-7.483, 12.961, 0.0], [0.0, 0.0, 32.0]], "adsorbate": ["Ta -0.49 -0.11 1.95", "C -0.06 2.55 3.56", "N 0.42 1.58 2.59", "C 1.86 1.75 2.45", "H 0.43 2.40 4.53", "H 0.18 3.57 3.24", "H -1.13 2.47 3.71", "H 2.29 1.01 1.78", "H 2.36 1.66 3.43", "H 2.09 2.74 2.04", "C -3.62 0.87 1.46", "N -2.22 1.22 1.29", "C -2.04 2.66 1.22", "H -4.22 1.71 1.84", "H -3.75 0.03 2.13", "H -4.11 0.57 0.50", "H -0.97 2.89 1.27", "H -2.54 3.19 2.05", "H -2.44 3.11 0.29", "C 2.13 -1.84 2.24", "N 1.07 -1.07 2.83", "C 1.42 -0.80 4.22", "H 1.88 -2.15 1.22", "H 2.34 -2.75 2.82", "H 3.07 -1.26 2.21", "H 1.42 -1.73 4.80", "H 0.72 -0.10 4.68", "H 2.43 -0.38 4.30", "C -2.63 0.50 4.26", "N -1.69 -0.38 3.60", "C -1.59 -1.58 4.42", "H -2.80 1.41 3.70", "H -2.26 0.78 5.25", "H -3.61 0.01 4.42", "H -2.53 -2.15 4.44", "H -0.80 -2.24 4.06", "H -1.36 -1.32 5.46", "C -0.66 -3.51 1.81", "N -1.21 -2.27 1.27", "C -2.65 -2.42 1.30", "H 0.42 -3.47 1.89", "H -1.07 -3.77 2.79", "H -0.90 -4.38 1.16", "H -2.99 -3.31 0.73", "H -3.04 -2.57 2.32", "H -3.14 -1.53 0.90"], "nearest_atoms_of_the_slab": ["O 0.00 0.00 0.00", "O 1.72 -3.06 -0.62", "O 1.63 3.38 -0.09", "O -3.76 2.18 -1.53", "Y -0.27 -2.14 -1.01", "O 3.19 0.11 -0.38", "Y -1.94 1.00 -1.21", "O -2.35 -1.17 -1.49", "Y -4.34 -2.26 -1.29", "Y -4.16 4.47 -1.12", "Y -5.92 1.51 -1.33", "Y 3.65 -1.96 -0.90", "Y -2.19 -5.72 -0.93", "O -0.23 -6.64 -0.39", "O -3.69 -4.31 -1.86", "O -0.67 -4.19 -1.70", "O -2.06 5.13 -1.72", "Y 0.01 4.57 -0.96", "O -0.41 2.47 -1.80", "Y 1.58 1.46 -1.09", "O -6.02 -0.71 -1.42", "Y 1.35 -5.24 -0.89", "O -6.07 -3.38 -0.53", "O -4.04 -6.49 -0.06", "O -6.03 3.55 -0.52", "Y 3.44 4.41 -0.84", "O 5.21 3.33 -0.06", "Y 4.97 1.35 -0.96"]}}, "orbital_levels_from_the_vacuum_eV": {"about": "A thin slab's edges differ from a thick crystal's, and may be those of either face. An empty level within 1.2 eV of the vacuum is left out.", "r²SCAN+rVV10": {"clean_slab_over_the_whole_zone": {"highest_filled": -5.7, "lowest_empty": -2.19}, "free_adsorbate": {"highest_filled": -4.47}, "with_the_adsorbate_on_the_mesh": {"highest_filled": -4.3, "lowest_empty": -2.05, "shares_of_those_on_the_adsorbate": [0.98, 0.85]}}, "HSE06": {"clean_slab_over_the_whole_zone": {"highest_filled": -6.37, "lowest_empty": -1.99}, "free_adsorbate": {"highest_filled": -5.08}, "with_the_adsorbate_on_the_mesh": {"highest_filled": -4.85, "lowest_empty": -1.8, "shares_of_those_on_the_adsorbate": [0.98, 0.03]}}}, "runs_below": "They are those on the slab with its adsorbate, and any that ran out of memory. The references' had like inputs, and are left out with their warnings. The first steps were stopped after six on purpose, which the DFT code can call a failure.", "run_times": ["run in the DFT code that needed more memory, 2 runs: 96 to 364 s each on 8 vCPUs (AMD EPYC).", "relaxations with a learned potential, and not DFT (166 atoms): 65 s on one shared H100.", "search for poses with the learned potential PET-MAD-S 1.6.0 and D3 (166 atoms): 3,064 s on 16 vCPUs (AMD EPYC).", "r²SCAN+rVV10 first steps from several poses in the DFT code, 3 runs (166 atoms): 589 to 1,091 s each on 8 vCPUs (AMD EPYC).", "r²SCAN+rVV10 relaxation, 2 runs (166 atoms): 382 to 1,220 s each on 8 vCPUs (AMD EPYC, Intel Xeon).", "r²SCAN+rVV10 single point, 2 runs (166 atoms): 214 to 408 s each on 16 vCPUs (AMD EPYC, Intel Xeon).", "rev-vdW-DF2 and RPBE single points (166 atoms): 95 s on 8 vCPUs (AMD EPYC).", "HSE06 single point (166 atoms): 838 s on 8 vCPUs (AMD EPYC).", "ωB97M-V single point (166 atoms): 4,231 s on 16 vCPUs (Intel Xeon)."]}